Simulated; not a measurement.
{"formula": "NbO2", "space_group": "I4_1/a", "property": "sound speeds, the Debye temperature, and rough estimates of the thermal conductivity", "method": {"name": "Christoffel's equation for sound, starting from the crystal as relaxed in SCAN", "program": "VASP 6.6.1", "in_general": "The elastic constants, from strained cells in the ground state's own method, give the speeds and the Debye temperature. Cahill's model gives the conductivity of a glass, and Slack's formula a rough one for the crystal, with no scattering calculated and the anharmonicity guessed from Poisson's ratio. In our test on 51 measured crystals, with r²SCAN's elastic constants, Slack's was typically off by a factor of 2.6, either way. The ground state's own program gives the stresses. Our own scripts fit the elastic constants to them, and apply the published formulas."}, "values": {"longitudinal_sound_speed_of_a_polycrystal_in_km/s": null, "shear_sound_speed_of_a_polycrystal_in_km/s": null, "Debye_mean_of_the_sound_speeds_in_km/s": null, "highest_sound_speed_in_any_direction_in_km/s": null, "lowest_sound_speed_in_any_direction_in_km/s": null, "acoustic_impedance_of_a_polycrystal_in_MRayl": null, "Debye_temperature_from_the_elastic_constants_in_K": null, "least_lattice_thermal_conductivity_at_300_K_by_Cahill's_model_in_W/(m_K)": null, "lattice_thermal_conductivity_at_300_K_by_Slack's_formula_in_W/(m_K)": null}, "structure": {"origin_choice": 2, "cell": {"a": 13.7, "c": 5.994}, "sites": [["Nb", "16f", 0.1134, 0.1239, 0.4738], ["Nb", "16f", 0.1254, 0.3843, 0.22], ["O", "16f", 0.0131, 0.3747, -0.0111], ["O", "16f", 0.0264, 0.3757, 0.503], ["O", "16f", 0.1254, 0.0236, 0.7485], ["O", "16f", 0.1248, 0.0128, 0.2572]], "relaxed_in": "SCAN", "starting_structure": "a measured one from the Crystallography Open Database"}, "notes_on_the_results": {"notes": ["Sound, from the elastic constants by VASP's SCAN: not settled, since a strained cell's calculation failed."]}, "run_times": {"this_calculation": ["The learned potential PET-OMat, finite-difference Hessian to precondition DFT's relaxation, 4 runs (48 atoms): 16 to 24 s each on 4 vCPUs (AMD EPYC), summing to 80 s.", "VASP, SCAN relaxation in a fixed cell for the elastic constants, 3 runs (48 atoms, 160 k-points): from 2.7 h (11 steps) to 7.3 h (18 steps) on 32 vCPUs, summing to 14 h.", "VASP, SCAN relaxation in a fixed cell for the elastic constants, unfinished (48 atoms, 160 k-points): 10 h on 32 vCPUs (AMD EPYC).", "Together these used 776 vCPU-hours."]}}